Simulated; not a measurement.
{"formula": "ScTaN2", "space_group": "P6_3/mmc", "property": "Bader charges", "method": {"name": "r²SCAN, with Bader's analysis of the density", "program": "our DFT code", "known_error": "In our tests on over 100 crystals, our DFT code's and VASP's mean charges of an element differed by 0.01 e in the median, and by about 0.3 e at most, in perchlorates, where our DFT code's match a calculation with all the electrons."}, "notes": ["A Bader charge is not an oxidation state: in a salt it's usually smaller, and in an alloy it also counts how the atoms share the space.", "Our own script averages the atoms' charges, and gives any maximum of the density on a bond between two like atoms of a non-metal or metalloid to those atoms.", "Electrons between the atoms, as in an electride, count as an atom's unless the density has a maximum there.", "The values leave out spin–orbit coupling."], "caution": "The crystal's structure or ground state is in some doubt; see the notes after the results.", "values": {"mean_charges_e": {"Sc": 1.83, "Ta": 1.81, "N": -1.82}, "mean_basin_volumes_Å3": {"Sc": 8.3, "Ta": 11.8, "N": 11.4}}, "structure": {"cell": {"a": 3.058, "c": 10.591}, "sites": [["Sc", "2a", 0, 0, 0], ["Ta", "2c", "1/3", "2/3", 0.25], ["N", "4f", "1/3", "2/3", 0.6241]], "relaxed_in": "r²SCAN", "starting_structure": "a calculated one from the Materials Project"}, "ground_state": {"method": "r²SCAN", "program": "our DFT code", "energy_above_hull_meV_per_atom": 0, "magnetic_order": "none"}, "notes_on_the_results": {"notes": ["The remaining notes are on the crystal's structure and ground state.", "The ground state's bands, in r²SCAN, touch or overlap only slightly, and that functional can close a real gap."]}, "run_times": {"this_property": ["Our DFT code, r²SCAN single point with Bader charges (8 atoms, 1,280 k-points): 9 s on 4 vCPUs (AMD EPYC)."]}}